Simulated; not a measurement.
{"formula": "Bi4V2O11", "space_group": "P2_1/c", "property": "spin–orbit splittings at the band edges", "method": {"name": "r²SCAN with spin–orbit coupling", "program": "dft", "known_error": "In our tests on 11 semiconductors with no atom heavier than tellurium, r²SCAN's split-off energies were typically 5% under the measured ones (in Carrier and Wei, arXiv:cond-mat/0403409), while its gaps are usually too narrow, and its spin splittings have had only one test against measurement (Sakano et al., arXiv:1205.3005)."}, "notes": ["The bands, and so the gap, were made self-consistent with spin–orbit coupling, with no atom moved.", "The crystal has an inversion, which with time reversal keeps every level twofold, so no band's spins are split.", "Coordinates of k are in the reciprocal axes of the conventional cell."], "caution": "The crystal's structure or ground state is in some doubt; see the notes after the results.", "structure": {"cell": {"a": 8.013, "b": 11.342, "c": 5.7, "beta": 108.52}, "sites": [["Bi", "4e", 0.3385, 0.1267, 0.4811], ["Bi", "4e", 0.3391, 0.6256, 0.3879], ["V", "4e", 0.0184, 0.614, 0.7244], ["O", "2a", 0, 0, 0], ["O", "4e", 0.1136, 0.7256, 0.6288], ["O", "4e", 0.1632, 0.5551, 0.9837], ["O", "4e", 0.1885, 0.1523, 0.7741], ["O", "4e", 0.4946, 0.5059, 0.7468], ["O", "4e", 0.5076, 0.2465, 0.259]], "relaxed_in": "r²SCAN", "starting_structure": "a calculated one from the Alexandria database"}, "values": {"r²SCAN_gap_without_the_coupling_eV": 2.67, "r²SCAN_gap_with_the_coupling_eV": 2.6, "valence_top_at": "near k = (0.04, 0.29, −0.42)", "conduction_bottom_at": "Γ", "valence_spin_splitting_meV": 0, "valence_spin_splitting_coefficient_α_eV_Å": 0, "conduction_spin_splitting_meV": 0, "conduction_spin_splitting_coefficient_α_eV_Å": 0}, "ground_state": {"method": "r²SCAN", "program": "dft", "energy_above_hull_meV_per_atom": 6, "magnetic_order": "none"}, "notes_on_the_results": {"notes": ["Without the coupling, neither edge is a threefold level that lies clear of the other bands, so no split-off energy is given.", "The remaining notes are on the crystal's structure and ground state.", "Such an estimate is often off by about 10 meV per atom. The estimate rests on a structure that a learned potential relaxed, and DFT didn't.", "Without spin–orbit coupling, a wide gap in r²SCAN of an oxide of Bi is typically within about 10% of the measured edge of absorption."]}, "run_times": {"this_property": ["r²SCAN+SOC single point with band energies (34 atoms, 24 k-points, with a search for the band edges over many further k-points): 36 s on 16 vCPUs (AMD EPYC)."]}}